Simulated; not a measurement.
{"series": "H beside an impurity on one N site of Al₀.₂₅Ga₀.₇₅N (at N92) in a stack of SiO₂ on the polar faces of Al₀.₂₅Ga₀.₇₅N, by the impurity", "what_changes": "the impurity", "about": "These values are gathered from the members' own records, and the series may have further members that aren't given here. A pair of members is compared in the methods that have both. The methods disagree on it if two put it in opposite orders, each by more than any stated margin, and it's otherwise too close to tell if one is within that margin. Signs are counted likewise. A percentage is null where the mean size is within the margin. Agreement between methods doesn't show that they're right.", "quantities": [{"quantity": "the binding energy against the free atoms or radicals, in eV, with the Fermi level at mid-gap in Al₀.₂₅Ga₀.₇₅N", "methods_and_checks": ["Plane-wave PAW DFT, with waves that fade out about a cutoff of 510 eV and end at 561, the one k-point (¼, ¼, ¼) and 0.01 eV of Gaussian smearing. The meta-GGA r²SCAN and the screened hybrid HSE06 each relaxed all the atoms, at a fixed lattice. The learned potential PET-MAD proposed the forms. Each defect is in its lowest held charge, and a group such as OH is whole unless a note says otherwise. A layer's band edges are calculated apart, in the same functional on a k-mesh, and lined up by the potential at its inner atoms. They are the bulk material's, and lack a thin layer's confinement, though a monolayer's are those of the lone sheet. A crystal's have r²SCAN's shift from spin–orbit coupling, which nothing else has, and a glass's lie in the tails of its bands. Against 10 measured activation energies of H₂'s reaction with dangling bonds and of the H's loss, with zero-point terms, HSE06 was 0.35 eV off on average (16% of their size). That missed our marks, but beat predicting no change between like cases. The others' mean misses were: HISS 0.36 eV (17%), r²SCAN 0.39 eV (18%). At the Si and Ge of a channel, its barriers counted from H₂ in the gas were on average 0.33 eV too low (21%), and its energies to free an H atom 0.48 eV too high (18%). Some of the measured barriers count from H₂ dissolved in the oxide, which could move that first error by 0.1 eV (6%) either way. Those are all in Si, SiGe, SiC or SiO₂, and no other material's, passivant's or step's energy was checked. r²SCAN's anharmonic X–H stretches were on average 2.6% from 12 measured ones, some of them on free surfaces. That failed our check, as it did no better between like cases than predicting no change. Against 10 measured levels of dangling bonds at Si and SiC under SiO₂, HSE06 was 0.58 eV off on average (28% of the gap). That failed our check, as it did no better between like cases than predicting no change. On Si its +1/0 levels were on average 0.31 eV too low (28%), and its 0/−1 levels 0.13 eV too high (12%). On SiC those of a C adatom over a second-layer C, which may not be the measured centre, were 2.01 eV too high (62%). On the hollow site, which was tried afterwards, its +1/0 level was 0.43 eV too low (13%), and its 0/−1 level 0.92 eV too high (28%). Against 46 measured levels of main-group defects in bulk crystals, placed in the middle of such stacks' channels, HSE06 gave a value for 43, and was 0.13 eV off on average (7% of the gap). That missed our marks, but beat predicting no change between like cases. Against 24 measured levels of transition metals placed likewise, HSE06 was 0.18 eV off on average (13% of the gap). That passed our check. Against 9 measured levels in insulators, which are less surely assigned, HSE06 gave a value for 7, and was 0.54 eV off on average (8% of the insulator's calculated gap), mostly too low. That missed our marks, but beat predicting no change between like cases. Against 36 measured valence offsets at insulators, HSE06 was 0.73 eV off on average (36% of their size), mostly too low. That missed our marks, but beat predicting no change between like cases. HSE06's isotropic hyperfine couplings were a median of 22% from 9 measured ones. That missed our marks, but beat predicting no change between like cases. For SiO₂ on the polar faces of Al₀.₂₅Ga₀.₇₅N, the HSE06 barrier for holes from Al₀.₂₅Ga₀.₇₅N into amorphous SiO₂, at its (0001) face, is 2.27 eV (70%) under one laboratory's measurement."], "members": [{"member": "C", "note": "At mid-gap HSE06 has the charge −1 when bare, and 0 with the passivant. In HSE06's charge +6, +5, +4, +3 and +2 the passivant isn't bonded to C267, as it is in the rest. A level between the two sorts moves the passivant, which may have a barrier. Bare: In HSE06 these atoms have left their sites in the clean stack, by up to 1.6 Å: in charge +5, +4, +3 and +2, N124. The energies and levels of such a charge include that rearrangement. Bare: In HSE06's charge +5 and +4 the stack has rebonded well beyond the defect, and an atom over 5 Å away has moved by over 1 Å. Its energy and levels include that rearrangement. Bare: In HSE06 the far atoms' potential fits the model of charge +5 and +4 poorly, so its correction is less sure. With the passivant: In HSE06's charge +6, +5, +4, +3 and +2 the stack has rebonded well beyond the defect, and an atom over 5 Å away has moved by over 1 Å. Its energy and levels include that rearrangement. With the passivant: In HSE06 the far atoms' potential fits the model of charge +6, +5, +4, +3 and +2 poorly, so its correction is less sure.", "HSE06": 2.59, "HISS": 2.5, "r²SCAN": 2.54}, {"member": "O", "note": "At mid-gap HSE06 has the charge +1 when bare, and +2 with the passivant. This site's other passivants may count from the higher form, so their energies needn't compare with these. Bare: In HSE06 these atoms have left their sites in the clean stack, by up to 1.7 Å: in charge +1, 0 and −1, O152 and O247. The energies and levels of such a charge include that rearrangement. Bare: In HSE06's charge +1, 0 and −1 the stack has rebonded well beyond the defect, and an atom over 5 Å away has moved by over 1 Å. Its energy and levels include that rearrangement. With the passivant: In HSE06 these atoms have left their sites in the clean stack, by up to 1.7 Å: in charge +2 and +1, O152 and O247; in charge 0, Ga137, O152 and O247. The energies and levels of such a charge include that rearrangement. With the passivant: In HSE06's charge +2, +1 and 0 the stack has rebonded well beyond the defect, and an atom over 5 Å away has moved by over 1 Å. Its energy and levels include that rearrangement."}]}, {"quantity": "the energy that passivation takes up, in eV, with atoms exchanged with their elements and the Fermi level at mid-gap in Al₀.₂₅Ga₀.₇₅N", "methods_and_checks": ["Plane-wave PAW DFT, with waves that fade out about a cutoff of 510 eV and end at 561, the one k-point (¼, ¼, ¼) and 0.01 eV of Gaussian smearing. The meta-GGA r²SCAN and the screened hybrid HSE06 each relaxed all the atoms, at a fixed lattice. The learned potential PET-MAD proposed the forms. Each defect is in its lowest held charge, and a group such as OH is whole unless a note says otherwise. A layer's band edges are calculated apart, in the same functional on a k-mesh, and lined up by the potential at its inner atoms. They are the bulk material's, and lack a thin layer's confinement, though a monolayer's are those of the lone sheet. A crystal's have r²SCAN's shift from spin–orbit coupling, which nothing else has, and a glass's lie in the tails of its bands. Against 10 measured activation energies of H₂'s reaction with dangling bonds and of the H's loss, with zero-point terms, HSE06 was 0.35 eV off on average (16% of their size). That missed our marks, but beat predicting no change between like cases. The others' mean misses were: HISS 0.36 eV (17%), r²SCAN 0.39 eV (18%). At the Si and Ge of a channel, its barriers counted from H₂ in the gas were on average 0.33 eV too low (21%), and its energies to free an H atom 0.48 eV too high (18%). Some of the measured barriers count from H₂ dissolved in the oxide, which could move that first error by 0.1 eV (6%) either way. Those are all in Si, SiGe, SiC or SiO₂, and no other material's, passivant's or step's energy was checked. r²SCAN's anharmonic X–H stretches were on average 2.6% from 12 measured ones, some of them on free surfaces. That failed our check, as it did no better between like cases than predicting no change. Against 10 measured levels of dangling bonds at Si and SiC under SiO₂, HSE06 was 0.58 eV off on average (28% of the gap). That failed our check, as it did no better between like cases than predicting no change. On Si its +1/0 levels were on average 0.31 eV too low (28%), and its 0/−1 levels 0.13 eV too high (12%). On SiC those of a C adatom over a second-layer C, which may not be the measured centre, were 2.01 eV too high (62%). On the hollow site, which was tried afterwards, its +1/0 level was 0.43 eV too low (13%), and its 0/−1 level 0.92 eV too high (28%). Against 46 measured levels of main-group defects in bulk crystals, placed in the middle of such stacks' channels, HSE06 gave a value for 43, and was 0.13 eV off on average (7% of the gap). That missed our marks, but beat predicting no change between like cases. Against 24 measured levels of transition metals placed likewise, HSE06 was 0.18 eV off on average (13% of the gap). That passed our check. Against 9 measured levels in insulators, which are less surely assigned, HSE06 gave a value for 7, and was 0.54 eV off on average (8% of the insulator's calculated gap), mostly too low. That missed our marks, but beat predicting no change between like cases. Against 36 measured valence offsets at insulators, HSE06 was 0.73 eV off on average (36% of their size), mostly too low. That missed our marks, but beat predicting no change between like cases. HSE06's isotropic hyperfine couplings were a median of 22% from 9 measured ones. That missed our marks, but beat predicting no change between like cases. For SiO₂ on the polar faces of Al₀.₂₅Ga₀.₇₅N, the HSE06 barrier for holes from Al₀.₂₅Ga₀.₇₅N into amorphous SiO₂, at its (0001) face, is 2.27 eV (70%) under one laboratory's measurement."], "members": [{"member": "C", "note": "At mid-gap HSE06 has the charge −1 when bare, and 0 with the passivant. In HSE06's charge +6, +5, +4, +3 and +2 the passivant isn't bonded to C267, as it is in the rest. A level between the two sorts moves the passivant, which may have a barrier. Bare: In HSE06 these atoms have left their sites in the clean stack, by up to 1.6 Å: in charge +5, +4, +3 and +2, N124. The energies and levels of such a charge include that rearrangement. Bare: In HSE06's charge +5 and +4 the stack has rebonded well beyond the defect, and an atom over 5 Å away has moved by over 1 Å. Its energy and levels include that rearrangement. Bare: In HSE06 the far atoms' potential fits the model of charge +5 and +4 poorly, so its correction is less sure. With the passivant: In HSE06's charge +6, +5, +4, +3 and +2 the stack has rebonded well beyond the defect, and an atom over 5 Å away has moved by over 1 Å. Its energy and levels include that rearrangement. With the passivant: In HSE06 the far atoms' potential fits the model of charge +6, +5, +4, +3 and +2 poorly, so its correction is less sure.", "HSE06": -0.32, "HISS": -0.24, "r²SCAN": -0.21}, {"member": "O", "note": "At mid-gap HSE06 has the charge +1 when bare, and +2 with the passivant. This site's other passivants may count from the higher form, so their energies needn't compare with these. Bare: In HSE06 these atoms have left their sites in the clean stack, by up to 1.7 Å: in charge +1, 0 and −1, O152 and O247. The energies and levels of such a charge include that rearrangement. Bare: In HSE06's charge +1, 0 and −1 the stack has rebonded well beyond the defect, and an atom over 5 Å away has moved by over 1 Å. Its energy and levels include that rearrangement. With the passivant: In HSE06 these atoms have left their sites in the clean stack, by up to 1.7 Å: in charge +2 and +1, O152 and O247; in charge 0, Ga137, O152 and O247. The energies and levels of such a charge include that rearrangement. With the passivant: In HSE06's charge +2, +1 and 0 the stack has rebonded well beyond the defect, and an atom over 5 Å away has moved by over 1 Å. Its energy and levels include that rearrangement."}]}, {"quantity": "the level +2/+1 with the passivant, in eV over the valence edge of Al₀.₂₅Ga₀.₇₅N", "methods_and_checks": ["Plane-wave PAW DFT, with waves that fade out about a cutoff of 510 eV and end at 561, the one k-point (¼, ¼, ¼) and 0.01 eV of Gaussian smearing. The meta-GGA r²SCAN and the screened hybrid HSE06 each relaxed all the atoms, at a fixed lattice. The learned potential PET-MAD proposed the forms. Each defect is in its lowest held charge, and a group such as OH is whole unless a note says otherwise. A layer's band edges are calculated apart, in the same functional on a k-mesh, and lined up by the potential at its inner atoms. They are the bulk material's, and lack a thin layer's confinement, though a monolayer's are those of the lone sheet. A crystal's have r²SCAN's shift from spin–orbit coupling, which nothing else has, and a glass's lie in the tails of its bands. Against 10 measured activation energies of H₂'s reaction with dangling bonds and of the H's loss, with zero-point terms, HSE06 was 0.35 eV off on average (16% of their size). That missed our marks, but beat predicting no change between like cases. The others' mean misses were: HISS 0.36 eV (17%), r²SCAN 0.39 eV (18%). At the Si and Ge of a channel, its barriers counted from H₂ in the gas were on average 0.33 eV too low (21%), and its energies to free an H atom 0.48 eV too high (18%). Some of the measured barriers count from H₂ dissolved in the oxide, which could move that first error by 0.1 eV (6%) either way. Those are all in Si, SiGe, SiC or SiO₂, and no other material's, passivant's or step's energy was checked. r²SCAN's anharmonic X–H stretches were on average 2.6% from 12 measured ones, some of them on free surfaces. That failed our check, as it did no better between like cases than predicting no change. Against 10 measured levels of dangling bonds at Si and SiC under SiO₂, HSE06 was 0.58 eV off on average (28% of the gap). That failed our check, as it did no better between like cases than predicting no change. On Si its +1/0 levels were on average 0.31 eV too low (28%), and its 0/−1 levels 0.13 eV too high (12%). On SiC those of a C adatom over a second-layer C, which may not be the measured centre, were 2.01 eV too high (62%). On the hollow site, which was tried afterwards, its +1/0 level was 0.43 eV too low (13%), and its 0/−1 level 0.92 eV too high (28%). Against 46 measured levels of main-group defects in bulk crystals, placed in the middle of such stacks' channels, HSE06 gave a value for 43, and was 0.13 eV off on average (7% of the gap). That missed our marks, but beat predicting no change between like cases. Against 24 measured levels of transition metals placed likewise, HSE06 was 0.18 eV off on average (13% of the gap). That passed our check. Against 9 measured levels in insulators, which are less surely assigned, HSE06 gave a value for 7, and was 0.54 eV off on average (8% of the insulator's calculated gap), mostly too low. That missed our marks, but beat predicting no change between like cases. Against 36 measured valence offsets at insulators, HSE06 was 0.73 eV off on average (36% of their size), mostly too low. That missed our marks, but beat predicting no change between like cases. HSE06's isotropic hyperfine couplings were a median of 22% from 9 measured ones. That missed our marks, but beat predicting no change between like cases. For SiO₂ on the polar faces of Al₀.₂₅Ga₀.₇₅N, the HSE06 barrier for holes from Al₀.₂₅Ga₀.₇₅N into amorphous SiO₂, at its (0001) face, is 2.27 eV (70%) under one laboratory's measurement."], "members": [{"member": "C", "note": "In HSE06 these two charges are never the lowest together. In HSE06's charge +6, +5, +4, +3 and +2 the passivant isn't bonded to C267, as it is in the rest. A level between the two sorts moves the passivant, which may have a barrier. Bare: In HSE06 these atoms have left their sites in the clean stack, by up to 1.6 Å: in charge +5, +4, +3 and +2, N124. The energies and levels of such a charge include that rearrangement. Bare: In HSE06's charge +5 and +4 the stack has rebonded well beyond the defect, and an atom over 5 Å away has moved by over 1 Å. Its energy and levels include that rearrangement. Bare: In HSE06 the far atoms' potential fits the model of charge +5 and +4 poorly, so its correction is less sure. With the passivant: In HSE06's charge +6, +5, +4, +3 and +2 the stack has rebonded well beyond the defect, and an atom over 5 Å away has moved by over 1 Å. Its energy and levels include that rearrangement. With the passivant: In HSE06 the far atoms' potential fits the model of charge +6, +5, +4, +3 and +2 poorly, so its correction is less sure.", "HISS": -0.09}, {"member": "O", "note": "In HSE06 these two charges are never the lowest together. This site's other passivants may count from the higher form, so their energies needn't compare with these. Bare: In HSE06 these atoms have left their sites in the clean stack, by up to 1.7 Å: in charge +1, 0 and −1, O152 and O247. The energies and levels of such a charge include that rearrangement. Bare: In HSE06's charge +1, 0 and −1 the stack has rebonded well beyond the defect, and an atom over 5 Å away has moved by over 1 Å. Its energy and levels include that rearrangement. With the passivant: In HSE06 these atoms have left their sites in the clean stack, by up to 1.7 Å: in charge +2 and +1, O152 and O247; in charge 0, Ga137, O152 and O247. The energies and levels of such a charge include that rearrangement. With the passivant: In HSE06's charge +2, +1 and 0 the stack has rebonded well beyond the defect, and an atom over 5 Å away has moved by over 1 Å. Its energy and levels include that rearrangement.", "HSE06": 2.74, "HISS": 3.15, "TASK": 2.08, "r²SCAN": 2.07}]}, {"quantity": "the level +1/0 with the passivant, in eV over the valence edge of Al₀.₂₅Ga₀.₇₅N", "methods_and_checks": ["Plane-wave PAW DFT, with waves that fade out about a cutoff of 510 eV and end at 561, the one k-point (¼, ¼, ¼) and 0.01 eV of Gaussian smearing. The meta-GGA r²SCAN and the screened hybrid HSE06 each relaxed all the atoms, at a fixed lattice. The learned potential PET-MAD proposed the forms. Each defect is in its lowest held charge, and a group such as OH is whole unless a note says otherwise. A layer's band edges are calculated apart, in the same functional on a k-mesh, and lined up by the potential at its inner atoms. They are the bulk material's, and lack a thin layer's confinement, though a monolayer's are those of the lone sheet. A crystal's have r²SCAN's shift from spin–orbit coupling, which nothing else has, and a glass's lie in the tails of its bands. Against 10 measured activation energies of H₂'s reaction with dangling bonds and of the H's loss, with zero-point terms, HSE06 was 0.35 eV off on average (16% of their size). That missed our marks, but beat predicting no change between like cases. The others' mean misses were: HISS 0.36 eV (17%), r²SCAN 0.39 eV (18%). At the Si and Ge of a channel, its barriers counted from H₂ in the gas were on average 0.33 eV too low (21%), and its energies to free an H atom 0.48 eV too high (18%). Some of the measured barriers count from H₂ dissolved in the oxide, which could move that first error by 0.1 eV (6%) either way. Those are all in Si, SiGe, SiC or SiO₂, and no other material's, passivant's or step's energy was checked. r²SCAN's anharmonic X–H stretches were on average 2.6% from 12 measured ones, some of them on free surfaces. That failed our check, as it did no better between like cases than predicting no change. Against 10 measured levels of dangling bonds at Si and SiC under SiO₂, HSE06 was 0.58 eV off on average (28% of the gap). That failed our check, as it did no better between like cases than predicting no change. On Si its +1/0 levels were on average 0.31 eV too low (28%), and its 0/−1 levels 0.13 eV too high (12%). On SiC those of a C adatom over a second-layer C, which may not be the measured centre, were 2.01 eV too high (62%). On the hollow site, which was tried afterwards, its +1/0 level was 0.43 eV too low (13%), and its 0/−1 level 0.92 eV too high (28%). Against 46 measured levels of main-group defects in bulk crystals, placed in the middle of such stacks' channels, HSE06 gave a value for 43, and was 0.13 eV off on average (7% of the gap). That missed our marks, but beat predicting no change between like cases. Against 24 measured levels of transition metals placed likewise, HSE06 was 0.18 eV off on average (13% of the gap). That passed our check. Against 9 measured levels in insulators, which are less surely assigned, HSE06 gave a value for 7, and was 0.54 eV off on average (8% of the insulator's calculated gap), mostly too low. That missed our marks, but beat predicting no change between like cases. Against 36 measured valence offsets at insulators, HSE06 was 0.73 eV off on average (36% of their size), mostly too low. That missed our marks, but beat predicting no change between like cases. HSE06's isotropic hyperfine couplings were a median of 22% from 9 measured ones. That missed our marks, but beat predicting no change between like cases. For SiO₂ on the polar faces of Al₀.₂₅Ga₀.₇₅N, the HSE06 barrier for holes from Al₀.₂₅Ga₀.₇₅N into amorphous SiO₂, at its (0001) face, is 2.27 eV (70%) under one laboratory's measurement."], "members": [{"member": "C", "note": "In HSE06 these two charges are never the lowest together. In HSE06's charge +6, +5, +4, +3 and +2 the passivant isn't bonded to C267, as it is in the rest. A level between the two sorts moves the passivant, which may have a barrier. Bare: In HSE06 these atoms have left their sites in the clean stack, by up to 1.6 Å: in charge +5, +4, +3 and +2, N124. The energies and levels of such a charge include that rearrangement. Bare: In HSE06's charge +5 and +4 the stack has rebonded well beyond the defect, and an atom over 5 Å away has moved by over 1 Å. Its energy and levels include that rearrangement. Bare: In HSE06 the far atoms' potential fits the model of charge +5 and +4 poorly, so its correction is less sure. With the passivant: In HSE06's charge +6, +5, +4, +3 and +2 the stack has rebonded well beyond the defect, and an atom over 5 Å away has moved by over 1 Å. Its energy and levels include that rearrangement. With the passivant: In HSE06 the far atoms' potential fits the model of charge +6, +5, +4, +3 and +2 poorly, so its correction is less sure.", "HSE06": 0.2, "HISS": 0.5, "TASK": -0.21}, {"member": "O", "note": "In HSE06 these two charges are never the lowest together. This site's other passivants may count from the higher form, so their energies needn't compare with these. Bare: In HSE06 these atoms have left their sites in the clean stack, by up to 1.7 Å: in charge +1, 0 and −1, O152 and O247. The energies and levels of such a charge include that rearrangement. Bare: In HSE06's charge +1, 0 and −1 the stack has rebonded well beyond the defect, and an atom over 5 Å away has moved by over 1 Å. Its energy and levels include that rearrangement. With the passivant: In HSE06 these atoms have left their sites in the clean stack, by up to 1.7 Å: in charge +2 and +1, O152 and O247; in charge 0, Ga137, O152 and O247. The energies and levels of such a charge include that rearrangement. With the passivant: In HSE06's charge +2, +1 and 0 the stack has rebonded well beyond the defect, and an atom over 5 Å away has moved by over 1 Å. Its energy and levels include that rearrangement."}]}]}